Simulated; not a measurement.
{"formula": "Ca2Pd3ZnAs4", "space_group": "P-4m2", "property": "electric field gradients and quadrupole couplings", "method": {"name": "r²SCAN", "program": "dft", "known_error": "In our tests on 74 crystals, 83 quadrupole couplings of various elements lay typically 10% from the measured ones, and within 25% four times in five, though small ones can be far off."}, "notes": ["The gradients are for atoms at rest. Vzz is the tensor's principal value of largest size. A coupling is the size of eQVzz/h, for the isotope's tabulated quadrupole moment Q (Stone, IAEA, INDC(NDS)-0833, 2021). A site's number counts its element's sites in the structure's order."], "caution": "Some of these results are doubtful; see the notes after them.", "structure": {"cell": {"a": 4.24, "c": 10.66}, "sites": [["Ca", "2g", 0, 0.5, 0.2509], ["Pd", "1a", 0, 0, 0], ["Pd", "2g", 0, 0.5, 0.6306], ["Zn", "1b", 0.5, 0.5, 0], ["As", "1c", 0.5, 0.5, 0.5], ["As", "1d", 0, 0, 0.5], ["As", "2g", 0, 0.5, 0.8609]], "relaxed_in": "r²SCAN", "starting_structure": "a calculated one from the Alexandria database"}, "values": {"sites": {"Ca": {"Vzz_1e21_V_per_m2": 1.05, "asymmetry": 0.25, "isotope": "43Ca", "quadrupole_coupling_size_MHz": 1.03, "highest_NQR_line_MHz": 0.22}, "Pd1": {"Vzz_1e21_V_per_m2": null}, "Pd2": {"Vzz_1e21_V_per_m2": null}, "Zn": {"Vzz_1e21_V_per_m2": -0.42, "asymmetry": 0.0, "isotope": "67Zn", "quadrupole_coupling_size_MHz": 1.24, "highest_NQR_line_MHz": 0.371}, "As1": {"Vzz_1e21_V_per_m2": -14.1, "asymmetry": 0.0, "Vzz_axis": "along c", "isotope": "75As", "quadrupole_coupling_size_MHz": 106, "highest_NQR_line_MHz": 53.0}, "As2": {"Vzz_1e21_V_per_m2": -12.7, "asymmetry": 0.0, "Vzz_axis": "along c", "isotope": "75As", "quadrupole_coupling_size_MHz": 95.8, "highest_NQR_line_MHz": 47.9}, "As3": {"Vzz_1e21_V_per_m2": 2.03, "asymmetry": 0.68, "Vzz_axis": "at right angles to c", "isotope": "75As", "quadrupole_coupling_size_MHz": 15.3, "highest_NQR_line_MHz": 8.22}}}, "ground_state": {"method": "r²SCAN", "program": "dft", "energy_above_hull_meV_per_atom": 74, "magnetic_order": "none"}, "notes_on_the_results": {"notes": ["In 10²¹ V/m², Vzz comes out as −0.15 (asymmetry 0.00) at Pd1 and −5.02 (asymmetry 0.03) at Pd2. That isn't given as a value, since it's what is left of large parts that cancel, on which our codes have disagreed.", "By Löwdin's projections, As1's p orbital along the axis of Vzz holds 1.36 electrons, and the two across it 1.08 each on average; As2's p orbital along the axis of Vzz holds 1.35 electrons, and the two across it 1.09 each on average; As3's p orbital along the axis of Vzz holds 1.40 electrons, and the two across it 1.36 each on average. These counts move charge from anions to cations, so they compare only between sites with like neighbours, and to about 0.03 electron. In our tests such counts followed large changes of a gradient, but not always those of about 10%.", "At Ca and Zn, a coarser mesh of k-points may change the gradient by up to a quarter, or by 0.04 × 10²¹ V/m² where it is small."]}, "run_times": {"this_property": ["r²SCAN single point with electric field gradients (10 atoms, 2,000 k-points): 26 s on 16 vCPUs (AMD EPYC).", "r²SCAN single point with electric field gradients (10 atoms, 968 k-points): 62 s on 4 vCPUs (AMD EPYC).", "r²SCAN single point (10 atoms, 432 k-points): 42 s on 4 vCPUs (AMD EPYC).", "Together these used 14 vCPU-minutes."]}}